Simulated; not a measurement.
{"formula": "ScIrAl5", "space_group": "P4/mmm", "property": "plasma frequency and Fermi velocity", "method": {"name": "r²SCAN", "program": "The DFT code and BoltzTraP2 26.3.1", "known_error": "In our tests on 28 metals, its plasma frequencies missed the measured ones by 13% in the median and were mostly too high, most of all in the magnets Fe and FeSn, at 1.7 and 2.6 times the measured."}, "notes": ["BoltzTraP2 interpolated the bands from 168 irreducible k-points. The sums over the Fermi surface are at 300 K, without spin–orbit coupling. The plasma frequency is Drude's, unscreened. All electrons are taken to have one mean free path λ, which isn't calculated. Correlations that make electrons heavier are left out."], "structure": {"cell": {"a": 4.214, "c": 6.706}, "sites": [["Sc", "1a", 0, 0, 0], ["Ir", "1b", 0, 0, 0.5], ["Al", "1c", 0.5, 0.5, 0], ["Al", "4i", 0, 0.5, 0.2978]], "relaxed_in": "r²SCAN", "starting_structure": "a calculated one from the Open Quantum Materials Database"}, "values": {"plasma_frequency_eV": 4.74, "rms_fermi_velocity_1e5_m_per_s": 7.32, "resistivity_times_mean_free_path_1e-16_ohm_m2": 16.5, "lowest_plasma_frequency_eV": 3.69, "highest_plasma_frequency_eV": 5.19, "resistivity_times_mean_free_path_along_best_axis_1e-16_ohm_m2": 14.0, "resistivity_times_mean_free_path_along_worst_axis_1e-16_ohm_m2": 25.9}, "ground_state": {"method": "r²SCAN", "program": "dft", "energy_above_hull_meV_per_atom": 7, "magnetic_order": "none"}, "notes_on_the_results": {"notes": ["The plasma frequency is 5.19 eV in the ab plane and 3.69 along c, with a root mean square of 4.74. On their own k-mesh, these sums have 0.27 states per eV and atom at the Fermi level.", "The resistivity times λ is 14.0 × 10⁻¹⁶ Ω m² in the ab plane and 25.9 along c, with a harmonic mean of 16.5."]}, "run_times": {"this_property": ["r²SCAN single point with band energies, 2 runs (7 atoms, 384 k-points): 9 s (bands at 75 k-points) and 9 s (bands at 168 k-points) on 4 vCPUs (AMD EPYC).", "r²SCAN single point with band energies (7 atoms, 384 k-points, bands at 320 k-points): 7 s on 16 vCPUs (AMD EPYC).", "BoltzTraP2, band interpolation and Boltzmann transport, 2 runs (7 atoms, 4 bands): 7 s (168 irreducible k-points) and 9 s (75 irreducible k-points) on 4 vCPUs (AMD EPYC).", "Together these used 4.1 vCPU-minutes."]}}